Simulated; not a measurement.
{"formula": "Y4CuAg2Zn", "space_group": "R-3m", "property": "plasma frequency and Fermi velocity", "method": {"name": "r²SCAN", "program": "The DFT code and BoltzTraP2 26.3.1", "known_error": "In our tests on 28 metals, its plasma frequencies missed the measured ones by 13% in the median and were mostly too high, most of all in the magnets Fe and FeSn, at 1.7 and 2.6 times the measured."}, "notes": ["BoltzTraP2 interpolated the bands from 2128 irreducible k-points. The sums over the Fermi surface are at 300 K, without spin–orbit coupling. The plasma frequency is Drude's, unscreened. All electrons are taken to have one mean free path λ, which isn't calculated. Correlations that make electrons heavier are left out."], "structure": {"cell": {"a": 5.055, "c": 24.744}, "sites": [["Y", "6c", 0, 0, 0.1227], ["Y", "6c", 0, 0, 0.3729], ["Cu", "3a", 0, 0, 0], ["Ag", "6c", 0, 0, 0.2473], ["Zn", "3b", 0, 0, 0.5]], "relaxed_in": "r²SCAN", "starting_structure": "a calculated one from the Alexandria database"}, "values": {"plasma_frequency_eV": 4.36, "rms_fermi_velocity_1e5_m_per_s": 5.5, "resistivity_times_mean_free_path_1e-16_ohm_m2": 14.7, "lowest_plasma_frequency_eV": 4.34, "highest_plasma_frequency_eV": 4.37, "resistivity_times_mean_free_path_along_best_axis_1e-16_ohm_m2": 14.6, "resistivity_times_mean_free_path_along_worst_axis_1e-16_ohm_m2": 14.8}, "ground_state": {"method": "r²SCAN", "program": "dft", "energy_above_hull_meV_per_atom": 20, "magnetic_order": "none"}, "notes_on_the_results": {"notes": ["The plasma frequency is 4.37 eV in the ab plane and 4.34 along c, with a root mean square of 4.36. On their own k-mesh, these sums have 0.55 states per eV and atom at the Fermi level.", "The resistivity times λ is 14.6 × 10⁻¹⁶ Ω m² in the ab plane and 14.8 along c, with a harmonic mean of 14.7."]}, "run_times": {"this_property": ["r²SCAN single point with band energies (8 atoms, 256 k-points, bands at 58 k-points): 19 s on 4 vCPUs (AMD EPYC).", "r²SCAN single point with band energies, 9 runs (8 atoms, 256 k-points): from 10 s (bands at 290 k-points) to 22 s (bands at 1,064 k-points) on 16 vCPUs (AMD EPYC), summing to 2.2 min.", "BoltzTraP2, band interpolation and Boltzmann transport, 5 runs (8 atoms, 7 bands): from 5 s (132 irreducible k-points) to 27 s (2,128 irreducible k-points) on 4 vCPUs (AMD EPYC), summing to 55 s.", "Together these used 40 vCPU-minutes."]}}